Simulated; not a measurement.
{"material": "amorphous As₃₂In₅Se₆₃", "family": "infrared chalcogenide glasses", "design": {"base": "Se", "second": "In", "second_percent": 5, "third": "As", "third_percent": 32, "fourth": null, "fourth_percent": 0}, "nominal_atomic_percent": {"As": 32.0, "In": 5.0, "Se": 63.0}, "method": "One cell of this glass, which learned potentials quenched from the melt and DFT then relaxed. One cell's values scatter about the glass's. The melts were cooled under a load, which was chosen to bring six trial glasses near their measured densities. So fast a quench leaves more disorder than a real glass has, and the composition may really crystallise or unmix. VASP then calculated the cells in r²SCAN+rVV10 at one k-point, without spin. A cell counts as relaxed if no force is over 0.15 eV/Å. A learned potential proposes how the ions follow a strain or a field, and directions in which it slides are pinned. That can leave one cell's modulus a fifth too high. The moduli are Voigt's averages, an upper bound. Neighbours are counted within 0.4 Å of the sum of their covalent radii but not across four-membered rings, and their means are over the atoms. The mean bond length averages each kind of bond's median. The formation energy is from the elements' crystals and molecules, whose runs had their own cutoff and k-meshes, with no correction. The electrons' responses are plain r²SCAN's. The spectrum is of independent electrons on a finer mesh, with the empty bands raised by HSE06's shift. Tauc's line is fitted where α is 100,000 to 400,000 per cm. The index is at 1550 nm, from that spectrum alone. The index leaves out the defects' absorption, below the Tauc gap or under 0.25 eV in r²SCAN. A nearly gapless cell's index can be a fifth from the others'.", "check_against_measurements": {"summary": "Against measurements on chalcogenide films and glasses, this method's mean error, and its root-mean-square error in a change, were: density 3% low and 4% (32 cases, and 1 with no value); Young's modulus 14% low and 20% (32 cases); index 7% high and 11% (18 cases); dielectric constant κ 4% high and 24% (8 cases, and 2 with no value); Tauc gap 22% low and 29% (27 cases). Over amorphous materials of all sorts, they were 1% high and 2% for 50 bond lengths, and 1% high and 13% for 53 coordination numbers. Between like materials the Tauc gap did no better than predicting no change. There were too few cases to judge dielectric constant κ. No formation energy or thermal conductivity was compared.", "properties": {"density": {"bar": "met", "least_change_taken_as_resolved": "10%"}, "Young's modulus": {"bar": "missed, with an error in a change of 20%, against a bar of 13% and 44% for predicting no change", "least_change_taken_as_resolved": "22%"}, "refractive index": {"bar": "missed, with an error in a change of 11%, against a bar of 3.5% and 22% for predicting no change", "least_change_taken_as_resolved": "13%"}, "mean bond length": {"bar": "missed, with an error in a change of 2.7% among films, against a bar of 2% and 22% for predicting no change", "least_change_taken_as_resolved": "4%"}, "mean coordination number": {"bar": "missed, with an error in a change of 13% (15% among films), against a bar of 10% and 69% for predicting no change", "least_change_taken_as_resolved": "17%"}}, "failed": {"Tauc gap, between like materials": "an error in a change of 29%, against a bar of 9% and 24% for predicting no change"}}, "atoms_in_the_cell": {"As": 33, "In": 5, "Se": 65}, "density_g_per_cm3": 4.489, "youngs_modulus_gpa": 14.081, "mean_coordination": 2.563, "mean_bond_length_angstrom": 2.475, "formation_energy_ev_per_atom": -0.08, "refractive_index": 2.837, "tauc_gap_ev": 1.518, "bulk_modulus_gpa": 14.304, "shear_modulus_gpa": 5.27, "hse06_gap_between_levels_at_gamma_ev": 0.36, "failures": ["It gave no response to a field. Its gap in r²SCAN is under 0.25 eV, which is too narrow for a finite field."], "structure_from_the_learned_potential": {"cubic_cell_side_angstrom": 14.5, "positions_angstrom": {"As": [[12.593, 3.848, 4.412], [14.277, 10.53, 1.601], [14.258, 11.337, 5.573], [2.195, 10.469, 11.968], [12.714, 5.452, 10.603], [3.476, 4.643, 3.515], [11.708, 10.875, 7.649], [6.79, 8.291, 12.894], [9.268, 1.918, 6.104], [10.012, 0.993, 0.421], [0.028, 12.815, 13.486], [2.199, 3.059, 2.063], [10.167, 13.136, 10.269], [6.671, 13.39, 13.026], [11.776, 3.893, 13.699], [6.538, 2.922, 4.968], [13.584, 1.422, 12.134], [7.689, 0.29, 2.662], [3.171, 11.782, 6.631], [6.807, 3.281, 8.567], [12.28, 3.079, 8.026], [2.522, 8.285, 8.152], [12.893, 8.131, 3.594], [5.835, 13.804, 5.527], [2.686, 0.793, 9.496], [8.936, 11.13, 5.526], [8.913, 8.41, 3.546], [3.231, 9.548, 0.811], [1.522, 3.64, 8.138], [4.944, 1.079, 10.689], [5.767, 9.071, 9.063], [1.145, 7.278, 13.536], [6.956, 4.804, 13.734]], "In": [[0.681, 14.275, 2.003], [5.469, 10.228, 4.11], [9.078, 9.909, 10.373], [5.925, 7.041, 2.068], [8.62, 6.063, 10.608]], "Se": [[0.512, 8.399, 2.469], [8.418, 2.374, 1.652], [9.293, 0.026, 4.588], [3.227, 2.043, 7.516], [1.576, 5.958, 11.479], [13.789, 9.711, 7.331], [12.306, 11.935, 9.758], [8.019, 6.35, 0.708], [6.805, 7.632, 4.442], [1.388, 1.574, 3.706], [11.448, 2.547, 11.733], [14.344, 2.211, 7.137], [5.792, 4.446, 6.633], [3.925, 2.413, 12.486], [10.854, 5.144, 3.199], [9.547, 11.848, 12.152], [5.266, 14.364, 0.436], [11.643, 1.317, 2.209], [7.525, 1.158, 7.659], [11.155, 6.83, 9.41], [5.38, 2.082, 14.308], [0.178, 9.289, 12.699], [3.473, 7.967, 13.488], [4.836, 13.324, 11.408], [11.938, 6.694, 1.855], [7.89, 7.976, 8.774], [14.494, 5.306, 4.192], [9.126, 8.092, 12.396], [8.787, 4.092, 12.45], [3.08, 11.528, 13.97], [1.392, 11.858, 2.787], [1.422, 0.182, 14.03], [13.948, 2.837, 14.028], [8.394, 10.755, 3.133], [5.762, 4.062, 2.996], [2.941, 10.574, 8.781], [4.568, 12.718, 3.82], [6.027, 9.976, 11.312], [3.133, 9.014, 4.586], [11.235, 1.058, 7.223], [4.579, 13.455, 7.653], [4.235, 7.232, 9.512], [11.676, 9.183, 10.02], [4.834, 1.306, 4.591], [12.363, 6.147, 12.855], [9.055, 13.416, 1.211], [12.651, 13.732, 2.381], [7.701, 0.798, 12.292], [3.992, 7.736, 6.345], [12.232, 10.368, 2.931], [6.758, 10.793, 6.381], [5.574, 9.712, 1.387], [8.761, 11.986, 8.693], [11.746, 4.815, 6.42], [0.365, 4.678, 1.963], [12.282, 12.617, 5.967], [8.931, 4.304, 8.617], [9.982, 8.879, 5.643], [3.563, 6.112, 1.626], [1.143, 13.033, 6.644], [6.02, 6.213, 11.886], [12.451, 13.941, 12.925], [1.578, 2.804, 10.399], [0.917, 12.4, 11.272], [0.081, 6.845, 9.962]]}}, "structure_relaxed_by_dft": {"cubic_cell_side_angstrom": 14.463, "positions_angstrom": {"As": [[12.297, 3.742, 4.389], [14.092, 10.439, 1.563], [14.354, 11.425, 5.593], [2.166, 10.58, 12.076], [12.558, 5.623, 10.362], [3.32, 4.708, 3.526], [11.619, 10.934, 7.59], [6.83, 8.188, 12.963], [9.376, 1.905, 6.163], [9.979, 1.196, 0.484], [14.373, 12.998, 13.527], [2.204, 2.938, 2.157], [10.104, 13.247, 10.203], [6.72, 13.023, 13.179], [11.868, 4.073, 13.522], [6.572, 3.132, 5.127], [13.448, 1.648, 11.686], [7.898, 0.03, 2.862], [3.336, 11.704, 6.659], [6.813, 3.226, 8.668], [12.354, 3.118, 8.09], [2.471, 8.38, 8.134], [12.722, 8.014, 3.567], [6.006, 13.684, 5.473], [3.133, 0.806, 9.399], [8.915, 11.074, 5.468], [8.839, 8.437, 3.379], [3.094, 9.354, 0.904], [1.68, 3.447, 7.852], [5.519, 0.894, 11.076], [5.621, 9.111, 9.108], [1.001, 7.295, 13.322], [6.808, 4.726, 13.679]], "In": [[0.699, 14.157, 2.278], [5.474, 10.201, 4.073], [8.848, 9.983, 10.358], [5.808, 6.997, 2.064], [8.475, 6.075, 10.535]], "Se": [[0.323, 8.242, 2.293], [8.325, 2.235, 1.97], [9.595, 14.444, 4.713], [3.12, 1.52, 7.202], [1.394, 5.861, 11.301], [13.7, 9.77, 7.309], [12.289, 12.256, 9.477], [7.906, 6.287, 0.66], [6.852, 7.572, 4.404], [1.539, 1.495, 3.921], [11.263, 2.738, 11.606], [14.298, 2.053, 7.158], [5.413, 4.247, 6.896], [4.172, 2.182, 12.654], [10.543, 5.125, 3.265], [9.778, 11.835, 12.092], [5.432, 14.019, 0.611], [12.082, 1.469, 1.799], [7.534, 1.162, 7.637], [10.989, 7.008, 9.125], [5.473, 1.828, 0.129], [0.102, 9.32, 12.413], [3.344, 8.006, 13.378], [4.918, 13.083, 11.507], [11.722, 6.552, 1.875], [7.724, 7.981, 8.725], [14.227, 5.123, 4.101], [9.132, 8.058, 12.331], [8.594, 4.013, 12.311], [2.699, 11.491, 14.273], [1.224, 11.649, 2.996], [1.365, 0.271, 14.282], [14.091, 3.113, 13.482], [8.187, 10.844, 3.101], [5.651, 4.191, 3.153], [2.858, 10.682, 8.86], [4.476, 12.676, 3.939], [6.075, 9.945, 11.39], [3.199, 8.889, 4.589], [11.228, 1.055, 7.443], [4.787, 13.381, 7.638], [4.012, 7.391, 9.711], [11.509, 9.28, 9.757], [5.217, 1.275, 4.422], [12.236, 6.343, 12.61], [9.395, 13.455, 1.212], [12.555, 13.78, 2.491], [7.67, 0.563, 12.258], [4.115, 7.838, 6.487], [12.08, 10.283, 2.911], [6.795, 10.637, 6.39], [5.45, 9.652, 1.342], [8.621, 12.103, 8.709], [11.757, 4.793, 6.475], [0.269, 4.403, 1.906], [12.519, 12.834, 5.819], [8.853, 4.392, 8.468], [10.04, 8.816, 5.413], [3.45, 6.031, 1.514], [1.347, 13.054, 6.586], [5.92, 6.205, 11.853], [12.423, 14.202, 12.742], [1.981, 2.751, 10.162], [0.924, 12.55, 11.378], [0.07, 6.857, 9.691]]}}, "run_times": ["melt and quench on a learned NEP in LAMMPS, and an anneal on PET-MAD-S 1.6, 6 runs (97 to 103 atoms): 1,150 to 1,282 s each on 4 vCPUs (AMD EPYC).", "r²SCAN+rVV10 relaxation in VASP, 6 runs (97 to 103 atoms): 734 to 3,332 s each on 16 vCPUs (AMD EPYC, Intel Xeon).", "r²SCAN response to a field in VASP, 2 runs (97 atoms): 1,109 to 2,895 s each on 16 vCPUs (AMD EPYC, Intel Xeon).", "r²SCAN+rVV10 force constants in VASP, 2 runs (97 atoms): 423 to 739 s each on 16 vCPUs (AMD EPYC, Intel Xeon).", "r²SCAN+rVV10 elastic constants in VASP, 6 runs (97 to 103 atoms): 817 to 1,204 s each on 16 vCPUs (AMD EPYC, Intel Xeon).", "HSE06 levels in VASP, 4 runs (97 to 103 atoms): 222 to 1,426 s each on 16 vCPUs (AMD EPYC, Intel Xeon).", "r²SCAN optical spectrum in VASP, 4 runs (97 to 103 atoms): 452 to 790 s each on 16 vCPUs (AMD EPYC).", "r²SCAN response to a field in VASP, with no result, 2 runs: 93 to 125 s each on 16 vCPUs (AMD EPYC)."]}